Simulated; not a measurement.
{"formula": "Y4AgInO", "space_group": "Cmcm", "property": "electric field gradients and quadrupole couplings", "method": {"name": "r²SCAN", "program": "dft", "known_error": "In our tests on 74 crystals, 83 quadrupole couplings of various elements lay typically 10% from the measured ones, and within 25% four times in five, though small ones can be far off."}, "notes": ["The gradients are for atoms at rest. Vzz is the tensor's principal value of largest size. A coupling is the size of eQVzz/h, for the isotope's tabulated quadrupole moment Q (Stone, IAEA, INDC(NDS)-0833, 2021). A site's number counts its element's sites in the structure's order.", "Spin–orbit coupling is left out, which can move the gradients at and beside In. In our tests it moved some heavy elements' by next to nothing, and Bi's in Bi₂Se₃ by over half.", "The remaining notes are on the crystal's structure and ground state.", "r²SCAN puts Cu's and Ag's filled d levels too high, so such a compound's gap is typically 0.6 to 1.1 eV too narrow, and can close."], "caution": "Some of these results are doubtful; see the notes after them.", "structure": {"cell": {"a": 6.671, "b": 15.201, "c": 6.673}, "sites": [["Y", "4c", 0, 0.065, 0.25], ["Y", "4c", 0, 0.4184, 0.25], ["Y", "8d", 0.25, 0.25, 0], ["Ag", "4c", 0, 0.8788, 0.25], ["In", "4c", 0, 0.6171, 0.25], ["O", "4c", 0, 0.2567, 0.25]], "relaxed_in": "r²SCAN", "starting_structure": "a calculated one from the Alexandria database"}, "values": {"sites": {"Y1": {"Vzz_1e21_V_per_m2": 6.34, "asymmetry": 0.3}, "Y2": {"Vzz_1e21_V_per_m2": 1.85, "asymmetry": 0.59}, "Y3": {"Vzz_1e21_V_per_m2": 4.93, "asymmetry": 0.27}, "Ag": {"Vzz_1e21_V_per_m2": 20.1, "asymmetry": 0.05}, "In": {"Vzz_1e21_V_per_m2": 1.86, "asymmetry": 0.71, "Vzz_axis": "along b (towards a neighbouring Y)", "isotope": "115In", "quadrupole_coupling_size_MHz": 34.7, "highest_NQR_line_MHz": 5.54}, "O": {"Vzz_1e21_V_per_m2": 2.8, "asymmetry": 0.03, "isotope": "17O", "quadrupole_coupling_size_MHz": 1.73, "highest_NQR_line_MHz": 0.519}}}, "ground_state": {"method": "r²SCAN", "program": "dft", "energy_above_hull_meV_per_atom": 86, "magnetic_order": "none"}, "notes_on_the_results": {"notes": ["By Löwdin's projections, In's p orbital along the axis of Vzz holds 0.96 electrons, and the two across it 0.99 each on average. These counts move charge from anions to cations, so they compare only between sites with like neighbours, and to about 0.03 electron. In our tests an imbalance of under 0.2 electron followed the gradient poorly.", "At Y1, Y2, Y3, Ag and O, a coarser mesh of k-points may change the gradient by up to a quarter, or by 0.04 × 10²¹ V/m² where it is small."]}, "run_times": {"this_property": ["r²SCAN single point with electric field gradients, 2 runs (14 atoms): 8 s (288 k-points) and 34 s (640 k-points) on 16 vCPUs.", "r²SCAN single point (14 atoms, 288 k-points): 35 s on 16 vCPUs (Intel Xeon).", "Together these used 21 vCPU-minutes."]}}